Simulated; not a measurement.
{"formula": "Ag2TiF7", "space_group": "C2/c", "property": "effective masses", "method": {"name": "r²SCAN without spin–orbit coupling or phonons, as the bare bands' conductivity masses, averaged over each edge's carriers at 300 K", "program": "The DFT code and BoltzTraP2 26.3.1", "known_error": "We have no test on magnets or on bands as narrow as its electrons' and holes', whose masses depend strongly on the functional, and whose real carriers often hop as small polarons."}, "notes": ["A carrier's mass is the harmonic mean over directions.", "The distance to the next band is the least at one k-point, among the states within 0.1 eV of the edge.", "The moments are held in their order, which a real crystal may have lost at 300 K. Another order, even of nearly the same energy, can halve or double a heavy mass.", "Values are capped at 50 mₑ. A heavier mass is only rough, and the interpolation's noise can make it far too light.", "Coordinates of k are in the reciprocal axes of the conventional cell.", "The remaining notes are on the crystal's structure and ground state.", "r²SCAN can choose the wrong magnetic order, or give one to a crystal that really has none."], "caution": "Some of these results are doubtful; see the notes after them.", "structure": {"cell": {"a": 11.533, "b": 6.445, "c": 9.754, "beta": 134.93}, "sites": [["Ag", "8f", 0.1551, 0.1816, 0.2146], ["Ti", "4e", 0, 0.6255, 0.25], ["F", "4e", 0, 0.2785, 0.25], ["F", "8f", 0.1224, 0.4496, 1.0074], ["F", "8f", 0.0481, 0.1473, 0.672], ["F", "8f", 0.2034, 0.467, 0.8342]], "relaxed_in": "r²SCAN", "starting_structure": "a calculated one from the Alexandria database"}, "values": {"electron_mass_mₑ": 31, "electron_masses_by_direction_mₑ": {"along a": 13, "along b": "over 50", "normal to the ab plane": "over 50"}, "electron_density_of_states_mass_mₑ": 19, "effective_density_of_conduction_states_at_300_K_per_cm3": 2.1e+21, "conduction_bottom_at": "Γ", "distance_to_the_next_conduction_band_of_its_spin_eV": 2.52, "hole_mass_mₑ": 5.1, "hole_masses_by_direction_mₑ": {"along a": 2.6, "along b": 4.9, "normal to the ab plane": "over 50"}, "hole_density_of_states_mass_mₑ": 6.4, "effective_density_of_valence_states_at_300_K_per_cm3": 4e+20, "valence_top_at": "zone-boundary point k = (1, 0, −0.5)", "distance_to_the_next_valence_band_of_its_spin_eV": 0.19}, "ground_state": {"method": "r²SCAN", "program": "dft", "energy_above_hull_meV_per_atom": 33, "magnetic_order": "antiferromagnetic", "kind_of_order_is_decided_in_this_method": false}, "notes_on_the_results": {"notes": ["Electrons, whose edge lies at Γ: 12.7 mₑ along a, 60 along b and 610 normal to the ab plane, with a harmonic mean of 30.9. Their density-of-states mass, with all bands and valleys, is 19.2 mₑ. At the edge's own wavevector, the next band of its spin lies 2.66 eV higher. Among the states within 0.1 eV of the edge, that vertical distance falls to about 2.52 eV.", "Holes, whose edge lies at the zone-boundary point k = (1, 0, −0.5): 2.62 mₑ along a, 4.87 along b and 350 normal to the ab plane, with a harmonic mean of 5.09. Their density-of-states mass, with all bands and valleys, is 6.36 mₑ. At the edge's own wavevector, the next band of its spin lies 0.30 eV lower. Among the states within 0.1 eV of the edge, that vertical distance falls to about 0.19 eV.", "The gap of these bands, 0.50 eV, is well under HSE06's, 0.92, so their edges may be other states than the real ones, or have other shapes.", "The remaining notes are on the crystal's structure and ground state.", "The crystal's relaxation moved far from the starting structure.", "The magnetic order is undecided, since the lowest states are too close to rank with confidence.", "The gap depends on the order: in r²SCAN and on the same k-points, another state, with a net moment of 1.0 μB per formula unit, has a gap that is 0.11 eV narrower.", "Without a U, the gap in r²SCAN of a compound with moments on an open d shell can be several times too narrow."]}, "run_times": {"this_property": ["r²SCAN single point with band energies, 5 runs (20 atoms, 180 k-points, spin-polarised): from 29 s (bands at 1 k-point) to 2.3 min (bands at 320 k-points) on 16 vCPUs (AMD EPYC), summing to 5.9 min.", "BoltzTraP2, band interpolation and Boltzmann transport (20 atoms, 6 bands, 183 irreducible k-points): 4 s on 4 vCPUs (AMD EPYC).", "Together these used 95 vCPU-minutes."]}}